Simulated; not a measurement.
{"formula": "Ba3SbAs", "space_group": "P2_1/c", "property": "band gap", "method": {"name": "HSE06, without phonons or spin–orbit coupling, but for the values that name the coupling", "program": "dft", "known_error": "In our tests on 150 semiconductors to which it gave 1 to 4 eV, HSE06 missed the measured gap by 0.3 eV on average, and was up to about 1 eV too narrow in ionic ones."}, "notes": ["The change that spin–orbit coupling makes to the gap is from HSE06 made self-consistent with it.", "In our tests on 16 gaps under 4 eV, HSE06 with the coupling was 0.2 eV narrower than measured on average, and it can be 1 eV narrower in an ionic crystal.", "Coordinates of k are in the reciprocal axes of the conventional cell."], "structure": {"cell": {"a": 9.745, "b": 9.064, "c": 9.367, "beta": 99.86}, "sites": [["Ba", "4e", 0.0514, 0.0044, 0.2218], ["Ba", "4e", 0.2666, 0.1125, 0.5823], ["Ba", "4e", 0.3735, 0.7071, 0.4804], ["Sb", "4e", 0.4091, 0.0651, 0.2639], ["As", "4e", 0.0625, 0.7168, 0.0168]], "relaxed_in": "r²SCAN+rVV10", "starting_structure": "a calculated one from the Alexandria database"}, "values": {"band_gap_eV": 1.17, "gap_type": "indirect, but nearly direct", "valence_top_at": "zone-boundary point k = (0.5, 0, 0)", "conduction_bottom_at": "Γ", "least_direct_gap_eV": 1.2, "least_direct_gap_at": "Γ", "band_gap_with_spin_orbit_eV": 1.1, "gap_type_with_spin_orbit": "indirect", "least_direct_gap_with_spin_orbit_eV": 1.14}, "ground_state": {"method": "r²SCAN+rVV10", "program": "dft", "energy_above_hull_meV_per_atom": 28, "band_gap_eV": 0.86, "band_gap_with_spin_orbit_eV": 0.81, "magnetic_order": "none"}, "run_times": {"this_property": ["HSE06 single point with band energies, 2 runs (20 atoms): 23 s (6 k-points, bands at 2 k-points) and 49 s (12 k-points, bands at 9 k-points) on 32 vCPUs (AMD EPYC).", "HSE06+SOC single point with band energies (20 atoms, 6 k-points, bands at 2 k-points): 4.8 min on 16 vCPUs (AMD EPYC).", "Together these used 1.9 vCPU-hours."]}}